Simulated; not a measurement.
{"formula": "Bi2TeO6", "space_group": "Cmce", "property": "Seebeck coefficient against doping and temperature", "of": {"carriers": "holes"}, "method": {"name": "Boltzmann equation at a constant relaxation time, on HSE06's bands with spin–orbit coupling, as our own script fitted them to its levels and r²SCAN's", "program": "The DFT code and BoltzTraP2 26.3.1", "known_error": "In our only tests with gaps over 1 eV in r²SCAN, on three oxides and TiCoSb, whose gaps reach 2.2 eV, it fell short of all 14 measured coefficients, typically by a third."}, "notes": ["BoltzTraP2 interpolated the bands from 221 k-points that symmetry leaves distinct, and misses further points near the edges by about 2 meV.", "Each mass is that of one parabolic band with as many holes and the same conductivity or Seebeck coefficient.", "The values without an axis are for grains of all orientations side by side.", "While one sign of carrier conducts, the coefficient depends on how the relaxation time changes with energy, and not on its length. The second set of values has scattering in proportion to the density of states, which in doped crystals missed measurements by more, nearly always falling short, and sometimes had the wrong sign.", "Doping only moves the Fermi level in the static crystal's bands, which is crude at 10²¹ per cm³. Phonon drag and polarons are left out, and whether the crystal can be so doped or so heated isn't calculated.", "The remaining notes are on the crystal's structure and ground state.", "A real form can lie above another if it is made at high pressure or temperature. DFT can also misrank two forms, as r²SCAN puts rutile above anatase, and hcp Co above bcc."], "caution": "Some of these results are doubtful; see the notes after them.", "values": {"net_doping_per_cm3": [1e+18, 1e+19, 1e+20, 1e+21], "seebeck_coefficient_microvolt_per_K": {"300 K": [720, 522, 324, 130], "600 K": [779, 581, 383, 185], "900 K": [812, 614, 416, 218]}, "seebeck_coefficient_with_scattering_by_density_of_states_microvolt_per_K": {"300 K": [700, 502, 306, 112], "600 K": [759, 560, 362, 165], "900 K": [796, 598, 400, 203]}, "seebeck_coefficient_by_axis_microvolt_per_K": {"a": {"300 K": [730, 532, 334, 150], "600 K": [803, 605, 407, 210], "900 K": [838, 640, 442, 243]}, "b": {"300 K": [705, 506, 307, 106], "600 K": [750, 552, 353, 153], "900 K": [777, 578, 380, 179]}, "c": {"300 K": [746, 548, 350, 154], "600 K": [802, 604, 405, 205], "900 K": [831, 633, 434, 234]}}, "conductivity_over_relaxation_time_1e18_per_ohm_m_s": {"300 K": [0.01, 0.1, 1.0, 9.9], "600 K": [0.0093, 0.093, 0.92, 8.9], "900 K": [0.0082, 0.082, 0.82, 7.9]}, "conductivity_over_relaxation_time_by_axis_1e18_per_ohm_m_s": {"a": {"300 K": [0.007, 0.07, 0.7, 7.2], "600 K": [0.0074, 0.075, 0.75, 7.6], "900 K": [0.0075, 0.075, 0.75, 7.5]}, "b": {"300 K": [0.016, 0.16, 1.6, 14], "600 K": [0.012, 0.12, 1.2, 11], "900 K": [0.0095, 0.095, 0.94, 8.4]}, "c": {"300 K": [0.007, 0.071, 0.71, 8.0], "600 K": [0.0079, 0.079, 0.8, 8.2], "900 K": [0.0078, 0.078, 0.78, 7.8]}}, "fermi_level_below_the_valence_band_top_eV": {"300 K": [-0.16, -0.1, -0.04, 0.05], "600 K": [-0.36, -0.24, -0.12, 0.02], "900 K": [-0.58, -0.4, -0.22, -0.03]}, "conductivity_mass_in_electron_masses": {"300 K": [2.8, 2.8, 2.8, 2.8], "600 K": [3.0, 3.0, 3.1, 3.2], "900 K": [3.4, 3.4, 3.4, 3.6]}, "seebeck_mass_in_electron_masses": {"300 K": [5.8, 5.8, 5.7, 5.0], "600 K": [4.6, 4.6, 4.5, 4.2], "900 K": [3.9, 3.9, 3.9, 3.7]}, "highest_power_factor_over_relaxation_time_1e10_W_per_m_K2_s": {"300 K": 18, "600 K": 31, "900 K": 37}, "doping_at_that_power_factor_per_cm3": {"300 K": 6e+20, "600 K": 1e+21, "900 K": 1e+21}, "seebeck_coefficient_at_that_power_factor_microvolt_per_K": {"300 K": 167, "600 K": 185, "900 K": 218}, "gap_of_these_bands_eV": 2.81}, "structure": {"cell": {"a": 5.387, "b": 16.665, "c": 5.386}, "sites": [["Bi", "8f", 0, 0.1729, 0.4869], ["Te", "4a", 0, 0, 0], ["O", "8e", 0.25, 0.2483, 0.25], ["O", "8e", 0.25, 0.4721, 0.25], ["O", "8f", 0, 0.1094, 0.0778]], "relaxed_in": "r²SCAN", "starting_structure": "a calculated one from the Materials Project"}, "ground_state": {"method": "r²SCAN", "program": "dft", "energy_above_hull_meV_per_atom": 8, "magnetic_order": "none"}, "notes_on_the_results": {"notes": ["The bands are r²SCAN's, corrected by a fit to HSE06's own levels at 50 k-points. Near the edges the fit misses a point that is left out of it by about 18 meV, on average.", "The bands have a gap of 2.81 eV, against a gap of 2.03 eV in r²SCAN with spin–orbit coupling.", "Within 0.3 eV of their top, the valence bands have maxima at a point near k = (0.24, 0.99, 0.18) (2 valleys) and at a point near k = (0.54, 0.01, 0.33) (2 valleys, 0.20 eV lower). Here k is in the reciprocal axes of the conventional cell. Near the valence band's top the fit misses one of HSE06's own levels by 67 meV, so a valley there may be only the fit's, and the holes' masses and coefficients may be well off. Valleys with a barrier of under 15 meV between them count as one.", "The highest power factor is sought among the dopings of 10¹⁷ to 10²¹ per cm³ that give the coefficient the carriers' own sign, and leave the Fermi level within 0.5 eV of the gap. At 600 and 900 K it is still rising at one of those limits.", "The remaining notes are on the crystal's structure and ground state.", "The crystal lies 8 meV per atom above another structure of this formula, one from our own calculations in space group P2_1/c.", "Without spin–orbit coupling, a wide gap in r²SCAN of an oxide of Bi is typically within about 10% of the measured edge of absorption."]}, "run_times": {"this_property": ["r²SCAN+SOC single point with band energies, 6 runs (18 atoms, 36 k-points): from 22 s (bands at 8 k-points) to 83 s (bands at 65 k-points) on 16 vCPUs (AMD EPYC), summing to 6.0 min.", "Gaussian-process model of a hybrid's correction to the bands, 4 runs: 1 to 3 s each on 4 vCPUs (AMD EPYC), summing to 7 s.", "HSE06+SOC single point with band energies, 6 runs (18 atoms, 3×3×3 k-mesh, light settings): from 2.4 min (bands at 6 k-points) to 14 min (bands at 9 k-points) on 32 vCPUs, summing to 30 min.", "BoltzTraP2, band interpolation and Boltzmann transport (18 atoms, 10 bands, 221 irreducible k-points): 6 s on 4 vCPUs (AMD EPYC).", "BoltzTraP2, band interpolation and search for valleys (18 atoms, 10 bands, 221 irreducible k-points): 3 s on 4 vCPUs (AMD EPYC).", "Together these used 17 vCPU-hours."]}}